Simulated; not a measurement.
{"formula": "TiNb2Bi", "space_group": "Cmcm", "property": "Bader charges", "method": {"name": "r²SCAN, with Bader's analysis of the density", "program": "our DFT code", "known_error": "In our tests on over 100 crystals, our DFT code's and VASP's mean charges of an element differed by 0.01 e in the median, and by about 0.3 e at most, in perchlorates, where our DFT code's match a calculation with all the electrons."}, "notes": ["Sites are numbered by element in the order of the structure's list, and are given only where an element's atoms differ by 0.05 e or more.", "A Bader charge is not an oxidation state: in a salt it's usually smaller, and in an alloy it also counts how the atoms share the space.", "Our own script averages the atoms' charges, and gives any maximum of the density on a bond between two like atoms of a non-metal or metalloid to those atoms.", "Electrons between the atoms, as in an electride, count as an atom's unless the density has a maximum there.", "The values leave out spin–orbit coupling."], "caution": "The crystal's structure or ground state is in some doubt; see the notes after the results.", "structure": {"cell": {"a": 3.604, "b": 19.33, "c": 4.608}, "sites": [["Ti", "4c", 0, 0.1749, 0.25], ["Nb", "4c", 0, 0.563, 0.25], ["Nb", "4c", 0, 0.9479, 0.25], ["Bi", "4c", 0, 0.3267, 0.25]], "relaxed_in": "r²SCAN", "starting_structure": "a calculated one from the Alexandria database"}, "values": {"mean_charges_e": {"Ti": 0.99, "Nb": 0.1, "Bi": -1.18}, "charges_of_unlike_sites_e": {"Nb1": 0.01, "Nb2": 0.18}, "mean_basin_volumes_Å3": {"Ti": 13.2, "Nb": 18.4, "Bi": 30.3}}, "ground_state": {"method": "r²SCAN", "program": "our DFT code", "energy_above_hull_meV_per_atom": 19, "magnetic_order": "antiferromagnetic"}, "notes_on_the_results": {"notes": ["The remaining notes are on the crystal's structure and ground state.", "Only some starts reach its moments, and DFT often gives such a metal moments that the real one lacks, so this one's may not be real.", "In its magnetic order, a distortion strains the crystal by up to 0.3% and shifts atoms by up to 0.03 Å, which is averaged out in the structure that is given."]}, "run_times": {"this_property": ["Our DFT code, r²SCAN single point with Bader charges (16 atoms, 280 k-points, spin-polarised): 47 s on 16 vCPUs (AMD EPYC)."]}}